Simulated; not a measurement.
{"subject": "Diffusion of Ru along the coincidence interface of Cu(111) with N-terminated TiN(111)", "series": ["Solutes and the host's own atoms diffusing along the coincidence interface of Cu(111) with N-terminated TiN(111), in which the moving element changes", "Diffusion of Ru along interfaces of Cu (fcc), in which the liner or cap changes"], "method": "Plane-wave PAW r²SCAN, at a cutoff of 510 eV, with no spin–orbit coupling, zero-point energy, tunnelling or entropy. The periodic cell has 147 sites and one defect, 8.8 Å from its images. Its size is fixed, as are the atoms at its second interface, 14.0 Å away through the Cu and 8.9 Å on the other side. The perfect crystal's cell has 108 sites, and meshes that are about as dense. A learned potential proposed the defect's forms and the hops between them, some of several atoms at once, from 4.5 Å into the Cu, where heights are negative, to 1.0 Å beyond the interface. The guest wasn't tried on the sites of the TiN or inside that, where it may lie lower. An optimiser of ours then relaxed on r²SCAN's forces the forms that might be lowest, and the forms and saddles of the lowest routes, aiming at 0.03 eV/Å, on 6 k-points and with a Gaussian smearing of 0.25 eV. It passed by those of the host's hops that the potential, corrected by the case's DFT results, put about 0.3 eV or more under their route's top. Hops in which atoms pass from site to site in a ring round the cell were left out. Each relaxed hop was traced from end to end, in steps that move no atom by more than about 1 Å, so a short one may have no points but its ends and its top. No frequencies were calculated. Each energy is a single point on 36 k-points, with a search for lower electronic states, extrapolated from a smearing of 0.15 eV. There the program solves a few k-points and interpolates to the rest, and the search's trials take a coarser mesh. The other methods are such single points on r²SCAN's deciding structures, on 36 k-points, scaled to their own volume of Cu: PBEsol (480 eV, lengths × 0.9964) and RPBE (480 eV, lengths × 1.0269). Lengths, charges and moments are r²SCAN's. A route is a chain of hops that carries Ru on without end, at least partly along the named direction, and its migration barrier is its highest point over that defect's lowest form. A guest and its vacancy or extra atom travel together, within about half the cell's width, so routes on which they part are left out. Each activation energy counts from the lowest state in its own cell, so where the interface binds the mover it can have a higher one than the crystal and still carry more. An activation energy adds the cost of forming that defect from the lowest state of Ru in the same cell, with the host's atoms taken from or given to the perfect crystal.", "known_errors": "In random cases without a gap, a second search, twice as hard and on another potential, changed the easiest direction's value by 0.03 eV on average (2% of the mean value), and by over 0.1 eV in 4 of 32, and the other direction's by 0.02 eV on average (1% of the mean value), and by over 0.1 eV in 3 of 32. In tests, mostly of metals' grain boundaries, a new search in a cell of about twice the area changed the easiest direction's value by 0.15 eV on average (8% of the mean value), and by over 0.1 eV in 7 of 12, and the other direction's by 0.13 eV on average (6% of the mean value), and by over 0.1 eV in 3 of 11. One ordered boundary or interface at 0 K isn't a real one, which is more disordered and has many routes.", "lab_check": "This sort missed its lab check, of activation energies along wires' interfaces. Differences between liners or caps were off by 0.39 eV, or 128% of their measured size. Real liners and caps are often amorphous, and ours are crystals.", "clean_interface": {"method": "r²SCAN", "surface_cells_of_wire_and_partner": [4, 3], "angle_between_their_shortest_lattice_vectors_deg": 30.0, "wire_strain_percent": 0, "partner_principal_strains_percent": [-2.4, -2.4], "wire_thickness_A": 14.0, "partner_thickness_A": 8.9, "wire_atoms_in_a_full_layer": 12, "wire_atoms_added_at_the_interface": 0, "wires_outer_layers": [{"atoms": 12, "spacing_from_the_partners_first_layer_A": 1.69}], "pairs_across_the_interface": {"Cu-N": {"shortest_A": 1.9, "within_2.44_A": {"pairs_per_nm2": 31.6, "mean_A": 2.13}}, "Cu-Ti": {"shortest_A": 2.81, "within_3.5_A": {"pairs_per_nm2": 27.1, "mean_A": 3.06}}}, "work_of_separation_J_m2": 2.07, "work_of_parting_one_layer_within_the_wire_J_m2": 3.47, "found_by": "learned potentials' searches over translations and the number of the wire's atoms, with the lowest forms relaxed in r²SCAN. The orientation and termination were chosen, and the interface was kept sharp."}, "doubts": ["Some of these results are doubtful; see the notes after them."], "in_the_perfect_crystal": [{"defect": "Ru on a site", "searched": {"PET-MAD": {"starts": 5, "forms": 1}, "r²SCAN": {"forms": 1}}, "forms": [{"form": "A", "Ru": {"neighbours_A": {"Cu": [2.55, 2.55, 2.55, 2.55, 2.55, 2.56, 2.56, 2.56, 2.56, 2.56, 2.56, 2.56]}, "next_atom_beyond_those_A": 3.58, "Voronoi_volume_A3": 11.8, "from_the_nearest_Cu_site_A": 0.0, "Bader_charge_e": -0.25, "moment_muB": -0.0}, "over_the_lowest_form_eV": {"r²SCAN": 0.0}}], "lowest_form_over_the_lowest_state_of_Ru_here_eV": {"r²SCAN": 0.0, "PBEsol": 0.0, "RPBE": 0.0}}, {"defect": "Ru in place of Cu, with one Cu vacancy", "searched": {"PET-MAD": {"starts": 20, "forms": 6, "paths": 9}, "r²SCAN": {"forms": 6, "paths": 1}}, "forms": [{"form": "A", "Ru": {"neighbours_A": {"Cu": [2.54, 2.55, 2.55, 2.55, 2.55, 2.55, 2.56, 2.56, 2.56, 2.56, 2.56, 2.56]}, "next_atom_beyond_those_A": 3.56, "Voronoi_volume_A3": 11.8, "from_the_nearest_Cu_site_A": 0.02, "Bader_charge_e": -0.25, "moment_muB": -0.0}, "emptiest_Cu_site_before_it_was_emptied": {"neighbours_A": {"Cu": [2.53, 2.53, 2.53, 2.53, 2.53, 2.53, 2.53, 2.53, 2.53, 2.53, 2.53, 2.53]}, "next_atom_beyond_those_A": 3.58, "Voronoi_volume_A3": 11.4}, "nearest_atom_to_that_site_now_A": 2.48, "Ru_to_that_A": 4.36, "over_the_lowest_form_eV": {"r²SCAN": 0.0}}, {"form": "B", "Ru": {"neighbours_A": {"Cu": [2.55, 2.55, 2.55, 2.56, 2.56, 2.56, 2.56, 2.56, 2.56, 2.56, 2.56, 2.56]}, "next_atom_beyond_those_A": 3.57, "Voronoi_volume_A3": 11.8, "from_the_nearest_Cu_site_A": 0.01, "Bader_charge_e": -0.26, "moment_muB": -0.0}, "emptiest_Cu_site_before_it_was_emptied": {"neighbours_A": {"Cu": [2.53, 2.53, 2.53, 2.53, 2.53, 2.53, 2.53, 2.53, 2.53, 2.53, 2.53, 2.53]}, "next_atom_beyond_those_A": 3.58, "Voronoi_volume_A3": 11.4}, "nearest_atom_to_that_site_now_A": 2.49, "Ru_to_that_A": 5.65, "over_the_lowest_form_eV": {"r²SCAN": 0.05}}, {"form": "C", "Ru": {"neighbours_A": {"Cu": [2.55, 2.55, 2.55, 2.55, 2.56, 2.56, 2.56, 2.56, 2.56, 2.56, 2.56, 2.58]}, "next_atom_beyond_those_A": 3.57, "Voronoi_volume_A3": 11.8, "from_the_nearest_Cu_site_A": 0.01, "Bader_charge_e": -0.25, "moment_muB": 0.0}, "emptiest_Cu_site_before_it_was_emptied": {"neighbours_A": {"Cu": [2.53, 2.53, 2.53, 2.53, 2.53, 2.53, 2.53, 2.53, 2.53, 2.53, 2.53, 2.53]}, "next_atom_beyond_those_A": 3.58, "Voronoi_volume_A3": 11.4}, "nearest_atom_to_that_site_now_A": 2.46, "Ru_to_that_A": 5.04, "over_the_lowest_form_eV": {"r²SCAN": 0.09}}, {"form": "D", "Ru": {"neighbours_A": {"Cu": [2.52, 2.52, 2.52, 2.52, 2.55, 2.55, 2.57, 2.57, 2.58, 2.58, 2.58]}, "next_atom_beyond_those_A": 3.49, "Voronoi_volume_A3": 12.7, "from_the_nearest_Cu_site_A": 0.06, "Bader_charge_e": -0.23, "moment_muB": -0.0}, "emptiest_Cu_site_before_it_was_emptied": {"neighbours_A": {"Cu": [2.53, 2.53, 2.53, 2.53, 2.53, 2.53, 2.53, 2.53, 2.53, 2.53, 2.53, 2.53]}, "next_atom_beyond_those_A": 3.58, "Voronoi_volume_A3": 11.4}, "nearest_atom_to_that_site_now_A": 2.46, "Ru_to_that_A": 2.46, "over_the_lowest_form_eV": {"r²SCAN": 0.13}}], "lowest_form_over_the_lowest_state_of_Ru_here_eV": {"r²SCAN": 1.13, "PBEsol": 1.23, "RPBE": 0.98}, "main_hops": [{"hop": 1, "between_forms": ["D", "D"], "atoms_that_move_A": [["Ru", 2.4]], "Ru_at_the_top": {"neighbours_A": {"Cu": [2.41, 2.41, 2.41, 2.41, 2.73, 2.73, 2.73, 2.73]}, "next_atom_beyond_those_A": 3.28, "Voronoi_volume_A3": 14.8, "Bader_charge_e": -0.04, "moment_muB": 1.37}, "top_over_its_two_ends_eV": {"r²SCAN": [1.14, 1.14]}, "top_over_the_lowest_form_eV": {"r²SCAN": 1.26}}], "lowest_route_in_any_direction": {"hops_in_a_repeat": 5, "repeat_A": 2.53, "highest_hop": 1, "migration_barrier_eV": {"r²SCAN": 1.26, "PBEsol": 1.33, "RPBE": 1.22}}}, {"defect": "Ru as an interstitial, or on a site beside an interstitial Cu atom", "not_calculated": "The learned potential put this defect's forms, and any routes that it found, over 1 eV above another's."}], "at_the_interface": [{"defect": "Ru on a site", "searched": {"PET-MAD": {"starts": 20, "forms": 4}, "r²SCAN": {"forms": 3}}, "forms": [{"form": "A", "Ru": {"height_A": -0.37, "neighbours_A": {"N": [2.05, 2.06, 2.25]}, "next_atom_beyond_those_A": 2.54, "Voronoi_volume_A3": 11.1, "from_the_nearest_Cu_site_A": 0.75, "Bader_charge_e": 0.39, "moment_muB": -0.0}, "over_the_lowest_form_eV": {"r²SCAN": 0.0}}, {"form": "B", "Ru": {"height_A": -2.86, "neighbours_A": {"Cu": [2.55, 2.55, 2.55, 2.55, 2.56, 2.56, 2.57, 2.57, 2.57, 2.57, 2.57, 2.58]}, "next_atom_beyond_those_A": 3.48, "Voronoi_volume_A3": 11.9, "from_the_nearest_Cu_site_A": 0.01, "Bader_charge_e": -0.23, "moment_muB": 0.0}, "over_the_lowest_form_eV": {"r²SCAN": 0.1}}], "lowest_form_over_the_lowest_state_of_Ru_here_eV": {"r²SCAN": 0.0, "PBEsol": 0.0, "RPBE": 0.0}}, {"defect": "Ru in place of Cu, with one Cu vacancy", "searched": {"PET-MAD": {"starts": 96, "forms": 66, "paths": 93}, "r²SCAN": {"forms": 22, "paths": 6, "further_tops_looked_at": 3}}, "forms": [{"form": "A", "Ru": {"height_A": -0.59, "neighbours_A": {"N": [2.04, 2.05]}, "next_atom_beyond_those_A": 2.55, "Voronoi_volume_A3": 11.2, "from_the_nearest_Cu_site_A": 0.29, "Bader_charge_e": 0.3, "moment_muB": 0.0}, "emptiest_Cu_site_before_it_was_emptied": {"height_A": -0.81, "neighbours_A": {"N": [2.17, 2.18]}, "next_atom_beyond_those_A": 2.51, "Voronoi_volume_A3": 10.9}, "nearest_atom_to_that_site_now_A": 2.19, "Ru_to_that_A": 4.27, "over_the_lowest_form_eV": {"r²SCAN": 0.0}}, {"form": "B", "Ru": {"height_A": -0.57, "neighbours_A": {"N": [2.02, 2.03]}, "next_atom_beyond_those_A": 2.51, "Voronoi_volume_A3": 11.7, "from_the_nearest_Cu_site_A": 0.3, "Bader_charge_e": 0.35, "moment_muB": -0.0}, "emptiest_Cu_site_before_it_was_emptied": {"height_A": -0.81, "neighbours_A": {"N": [2.17, 2.18]}, "next_atom_beyond_those_A": 2.51, "Voronoi_volume_A3": 10.9}, "nearest_atom_to_that_site_now_A": 2.18, "Ru_to_that_A": 2.46, "over_the_lowest_form_eV": {"r²SCAN": 0.03}}, {"form": "C", "Ru": {"height_A": -0.58, "neighbours_A": {"N": [2.03, 2.03]}, "next_atom_beyond_those_A": 2.51, "Voronoi_volume_A3": 11.7, "from_the_nearest_Cu_site_A": 0.29, "Bader_charge_e": 0.34, "moment_muB": 0.0}, "emptiest_Cu_site_before_it_was_emptied": {"height_A": -0.81, "neighbours_A": {"N": [2.17, 2.18]}, "next_atom_beyond_those_A": 2.51, "Voronoi_volume_A3": 10.9}, "nearest_atom_to_that_site_now_A": 2.18, "Ru_to_that_A": 2.47, "over_the_lowest_form_eV": {"r²SCAN": 0.05}}, {"form": "D", "Ru": {"height_A": -0.59, "neighbours_A": {"N": [2.04, 2.04]}, "next_atom_beyond_those_A": 2.55, "Voronoi_volume_A3": 11.4, "from_the_nearest_Cu_site_A": 0.33, "Bader_charge_e": 0.33, "moment_muB": 0.0}, "emptiest_Cu_site_before_it_was_emptied": {"height_A": -0.81, "neighbours_A": {"N": [2.17, 2.18]}, "next_atom_beyond_those_A": 2.51, "Voronoi_volume_A3": 10.9}, "nearest_atom_to_that_site_now_A": 2.15, "Ru_to_that_A": 2.67, "over_the_lowest_form_eV": {"r²SCAN": 0.13}}], "main_hops": [{"hop": 1, "between_forms": ["D", "C"], "atoms_that_move_A": [["Ru", 2.62]], "Ru_at_the_top": {"height_A": -0.77, "neighbours_A": {"N": [1.97, 2.42], "Cu": [2.35, 2.45, 2.49, 2.69]}, "next_atom_beyond_those_A": 2.73, "Voronoi_volume_A3": 13.6, "Bader_charge_e": 0.41, "moment_muB": 1.29}, "top_over_its_two_ends_eV": {"r²SCAN": [1.32, 1.4]}, "top_over_the_lowest_form_eV": {"r²SCAN": 1.45}}], "lowest_route_along_[-101]": {"hops_in_a_repeat": 8, "repeat_A": {"[-101]": 5.06, "[1-21]": 0.0}, "highest_hop": 1, "migration_barrier_eV": {"r²SCAN": 1.45, "PBEsol": 1.62, "RPBE": 1.46}}, "lowest_route_along_[1-21]": {"hops_in_a_repeat": 8, "repeat_A": {"[-101]": 2.53, "[1-21]": 4.38}, "highest_hop": 1, "migration_barrier_eV": {"r²SCAN": 1.45, "PBEsol": 1.62, "RPBE": 1.46}}}, {"defect": "Ru as an interstitial, or on a site beside an interstitial Cu atom", "not_calculated": "The learned potential put this defect's forms, and any routes that it found, over 1 eV above another's."}], "result": {"in the perfect crystal": {"carried_in_r²SCAN_by": "Ru in place of Cu, with one Cu vacancy", "activation_energy_eV": {"r²SCAN": 2.39, "PBEsol": 2.56, "RPBE": 2.2}}, "along [-101]": {"carried_in_r²SCAN_by": "Ru in place of Cu, with one Cu vacancy", "activation_energy_eV": {"r²SCAN": 1.72, "PBEsol": 2.04, "RPBE": 1.81}}, "along [1-21]": {"carried_in_r²SCAN_by": "Ru in place of Cu, with one Cu vacancy", "activation_energy_eV": {"r²SCAN": 1.72, "PBEsol": 2.04, "RPBE": 1.81}}, "segregation_energy_eV_negative_if_bound": {"r²SCAN": -0.08, "PBEsol": -0.19, "RPBE": -0.35}, "easiest_top_over_the_lowest_state_in_the_perfect_crystal_eV": {"r²SCAN": 1.64, "PBEsol": 1.85, "RPBE": 1.46}, "easiest_direction_less_the_perfect_crystal_eV": {"r²SCAN": -0.67, "PBEsol": -0.52, "RPBE": -0.39}, "agreement": "The methods agree on the sign. In r²SCAN, PBEsol and RPBE the activation energy is lower along the interface. They span 0.28 eV, or 42% of the largest.", "with_the_segregation_energy_counted": {"about": "That difference plus the segregation energy is the change in the activation energy of the flux of Ru, while it's dilute and in equilibrium with the perfect crystal. A strongly bound one soon fills its sites, and then gains less.", "easiest_direction_less_the_perfect_crystal_eV": {"r²SCAN": -0.75, "PBEsol": -0.72, "RPBE": -0.74}, "agreement": "The methods agree on the sign. In r²SCAN, PBEsol and RPBE that flux has a lower activation energy along the interface. They span 0.03 eV, or 4% of the largest."}, "log10_rates": {"about": "The common logarithm of (kT/h) exp(−E/kT), per second, with that activation energy as E. The prefactor is assumed, and entropies and correlation are left out, so it may be off by a few powers of ten.", "at_100_C": {"easiest direction": {"r²SCAN": -10.3, "PBEsol": -14.7, "RPBE": -11.6, "spread": 4.4}, "perfect crystal": {"r²SCAN": -19.4, "PBEsol": -21.7, "RPBE": -16.8, "spread": 4.9}}, "at_400_C": {"easiest direction": {"r²SCAN": 0.3, "PBEsol": -2.1, "RPBE": -0.4, "spread": 2.4}, "perfect crystal": {"r²SCAN": -4.7, "PBEsol": -6.0, "RPBE": -3.3, "spread": 2.7}}}}, "structures": {"of": "Ru in place of Cu, with one Cu vacancy, at the interface, relaxed in r²SCAN", "cell_A": [[7.5849, 4.3791, 0.0], [-7.5849, 4.3791, 0.0], [0.0, 0.0, 22.9093]], "interface_at_z_A": 11.45, "symbols": "Ti Ti Ti N N N Ti Ti Ti N N N Ti Ti Ti N N N Cu Cu Cu Cu Cu Cu Cu Cu Cu Cu Cu Cu N N N Ti Ti Ti N N N Ti Ti Ti N N N N N N Ti Ti Ti N N N Ti Ti Ti N N N N N N Ti Ti Ti N N N Ti Ti Ti N N N Cu Cu Cu Cu Cu Cu Cu Cu Cu Cu Cu Cu Cu Cu Cu Cu Cu Cu Cu Cu Cu Cu Cu Cu Cu Cu Cu Cu Cu Cu Cu Cu Cu Cu Cu Cu Cu Cu Cu Cu Cu Cu Cu Cu Cu Cu Cu Cu Cu Cu Cu Cu Cu Cu Cu Cu Cu Cu Cu Cu Cu Cu Cu Cu Cu Cu Cu Cu Cu Cu Ru", "lowest_form_A": [[1.69, 2.92, 18.44], [1.68, 0.01, 18.44], [4.21, 1.46, 18.44], [-0.0, 2.92, 19.38], [5.05, 0.01, 19.52], [2.52, 1.47, 19.52], [-0.84, 7.3, 18.44], [-0.85, 4.39, 18.44], [1.68, 5.84, 18.44], [-2.53, 7.3, 19.38], [2.52, 4.38, 19.52], [-0.0, 5.84, 19.52], [4.22, 7.3, 18.44], [4.21, 4.39, 18.44], [6.73, 5.84, 18.44], [2.52, 7.3, 19.38], [7.58, 4.38, 19.52], [5.05, 5.84, 19.52], [-0.0, 2.92, 21.28], [1.27, 0.71, 21.13], [3.8, 0.76, 21.13], [2.5, 2.93, 21.13], [-2.53, 7.3, 21.28], [-1.26, 5.09, 21.13], [1.27, 5.14, 21.13], [-0.03, 7.31, 21.13], [2.52, 7.3, 21.28], [3.8, 5.09, 21.13], [6.33, 5.14, 21.13], [5.03, 7.31, 21.13], [-0.02, 2.92, 12.37], [5.05, 0.02, 12.25], [2.58, 1.46, 12.27], [3.37, 0.02, 13.35], [0.84, 1.46, 13.29], [3.4, 2.93, 13.39], [1.69, 0.01, 14.66], [4.23, 1.46, 14.68], [1.69, 2.92, 14.65], [2.53, 1.47, 15.9], [0.01, 2.93, 15.88], [5.07, 0.01, 15.9], [0.84, 1.46, 17.11], [3.37, 2.93, 17.12], [3.38, 0.01, 17.12], [-2.5, 7.3, 12.39], [2.58, 4.4, 12.27], [0.01, 5.83, 12.26], [0.84, 4.38, 13.33], [-1.68, 5.84, 13.34], [0.86, 7.3, 13.32], [-0.84, 4.38, 14.66], [1.68, 5.84, 14.66], [-0.83, 7.31, 14.66], [0.02, 5.84, 15.89], [-2.52, 7.31, 15.89], [2.53, 4.39, 15.9], [-1.68, 5.84, 17.11], [0.84, 7.31, 17.11], [0.84, 4.38, 17.12], [2.54, 7.31, 12.4], [7.62, 4.38, 12.24], [5.03, 5.86, 12.25], [5.92, 4.41, 13.23], [3.36, 5.83, 13.36], [5.87, 7.29, 13.3], [4.24, 4.39, 14.67], [6.75, 5.84, 14.64], [4.22, 7.31, 14.66], [5.07, 5.84, 15.88], [2.54, 7.3, 15.9], [7.59, 4.39, 15.87], [3.38, 5.84, 17.12], [5.9, 7.3, 17.11], [5.9, 4.39, 17.11], [1.24, 2.18, 0.32], [2.5, 0.02, 0.32], [5.02, 0.0, 0.27], [3.75, 2.19, 0.32], [2.47, 1.46, 2.38], [1.21, 3.65, 2.37], [-1.33, 3.65, 2.37], [-0.06, 1.46, 2.38], [1.18, 0.73, 4.44], [-0.08, 2.92, 4.43], [2.45, 2.92, 4.43], [3.71, 0.74, 4.43], [2.43, 0.0, 6.5], [1.16, 2.2, 6.49], [3.68, 2.19, 6.51], [4.94, 0.01, 6.48], [1.14, 3.66, 8.56], [2.38, 1.45, 8.61], [-0.14, 1.46, 8.51], [-1.41, 3.66, 8.55], [3.64, 0.68, 10.62], [0.97, 0.7, 10.57], [-0.17, 2.91, 10.48], [-1.29, 6.56, 0.32], [-0.03, 4.39, 0.32], [2.5, 4.38, 0.27], [1.22, 6.57, 0.32], [-0.06, 5.84, 2.39], [-1.32, 8.03, 2.37], [-3.85, 8.04, 2.37], [-2.59, 5.84, 2.37], [-1.35, 5.11, 4.43], [-2.61, 7.3, 4.44], [-0.08, 7.3, 4.44], [1.19, 5.11, 4.44], [-0.11, 4.39, 6.5], [-1.37, 6.57, 6.49], [1.16, 6.56, 6.51], [2.42, 4.38, 6.5], [-1.38, 8.05, 8.57], [-0.16, 5.86, 8.59], [-2.67, 5.84, 8.54], [-3.95, 8.04, 8.61], [-0.18, 7.33, 10.69], [1.06, 5.16, 10.61], [-1.44, 5.12, 10.63], [-2.66, 7.3, 10.51], [3.76, 6.56, 0.32], [5.03, 4.39, 0.32], [7.55, 4.38, 0.27], [6.28, 6.57, 0.32], [5.0, 5.84, 2.39], [3.74, 8.03, 2.37], [1.2, 8.03, 2.37], [2.47, 5.84, 2.37], [3.71, 5.11, 4.45], [2.45, 7.3, 4.43], [4.97, 7.3, 4.44], [6.24, 5.11, 4.44], [4.94, 4.38, 6.53], [3.69, 6.57, 6.5], [6.21, 6.57, 6.49], [7.48, 4.38, 6.49], [3.68, 8.01, 8.56], [4.95, 5.84, 8.6], [2.41, 5.82, 8.57], [1.12, 8.02, 8.55], [4.97, 7.25, 10.67], [3.76, 5.15, 10.67], [2.4, 7.3, 10.51], [2.36, 2.93, 10.87]], "top_of_the_easiest_route_A": [[1.69, 2.92, 18.44], [1.68, 0.01, 18.44], [4.21, 1.46, 18.44], [-0.0, 2.92, 19.38], [5.05, 0.01, 19.52], [2.52, 1.47, 19.52], [-0.84, 7.3, 18.44], [-0.85, 4.39, 18.44], [1.68, 5.84, 18.44], [-2.53, 7.3, 19.38], [2.52, 4.38, 19.52], [-0.0, 5.84, 19.52], [4.22, 7.3, 18.44], [4.21, 4.39, 18.44], [6.73, 5.84, 18.44], [2.52, 7.3, 19.38], [7.58, 4.38, 19.52], [5.05, 5.84, 19.52], [-0.0, 2.92, 21.28], [1.27, 0.71, 21.13], [3.8, 0.76, 21.13], [2.5, 2.93, 21.13], [-2.53, 7.3, 21.28], [-1.26, 5.09, 21.13], [1.27, 5.14, 21.13], [-0.03, 7.31, 21.13], [2.52, 7.3, 21.28], [3.8, 5.09, 21.13], [6.33, 5.14, 21.13], [5.03, 7.31, 21.13], [-0.0, 2.92, 12.39], [5.09, -0.02, 12.28], [2.47, 1.44, 12.3], [3.39, -0.02, 13.3], [0.84, 1.45, 13.36], [3.34, 2.93, 13.35], [1.68, 0.0, 14.67], [4.2, 1.46, 14.66], [1.68, 2.92, 14.67], [2.52, 1.46, 15.9], [-0.01, 2.92, 15.89], [5.04, 0.01, 15.89], [0.84, 1.46, 17.11], [3.36, 2.92, 17.12], [3.37, 0.0, 17.12], [-2.58, 7.25, 12.31], [2.52, 4.4, 12.27], [-0.01, 5.85, 12.27], [0.85, 4.38, 13.31], [-1.69, 5.81, 13.35], [0.83, 7.3, 13.35], [-0.85, 4.38, 14.67], [1.68, 5.84, 14.67], [-0.86, 7.3, 14.65], [-0.01, 5.84, 15.89], [-2.54, 7.3, 15.88], [2.52, 4.38, 15.89], [-1.69, 5.84, 17.12], [0.84, 7.3, 17.12], [0.84, 4.38, 17.12], [2.52, 7.3, 12.38], [7.59, 4.37, 12.25], [5.05, 5.83, 12.27], [5.88, 4.35, 13.3], [3.37, 5.83, 13.34], [5.9, 7.28, 13.34], [4.21, 4.38, 14.65], [6.73, 5.82, 14.66], [4.21, 7.3, 14.66], [5.05, 5.84, 15.89], [2.52, 7.31, 15.89], [7.57, 4.38, 15.89], [3.36, 5.84, 17.12], [5.89, 7.3, 17.11], [5.89, 4.38, 17.12], [1.28, 2.2, 0.31], [2.54, 0.03, 0.31], [5.06, 0.02, 0.27], [3.79, 2.21, 0.32], [2.55, 1.5, 2.38], [1.29, 3.68, 2.37], [-1.25, 3.69, 2.37], [0.02, 1.49, 2.36], [1.3, 0.78, 4.41], [0.02, 2.98, 4.42], [2.57, 2.98, 4.43], [3.83, 0.79, 4.43], [2.58, 0.06, 6.45], [1.3, 2.26, 6.46], [3.84, 2.26, 6.51], [5.11, 0.08, 6.5], [1.37, 3.71, 8.56], [2.53, 1.51, 8.47], [0.04, 1.55, 8.54], [-1.21, 3.76, 8.58], [1.26, 0.81, 10.58], [0.11, 3.03, 10.51], [-1.25, 6.58, 0.32], [0.01, 4.41, 0.32], [2.54, 4.4, 0.27], [1.26, 6.59, 0.32], [0.02, 5.87, 2.38], [-1.24, 8.07, 2.37], [-3.77, 8.07, 2.37], [-2.51, 5.87, 2.37], [-1.23, 5.16, 4.44], [-2.49, 7.35, 4.44], [0.04, 7.35, 4.43], [1.3, 5.16, 4.44], [0.05, 4.45, 6.52], [-1.2, 6.62, 6.51], [1.31, 6.62, 6.5], [2.58, 4.44, 6.5], [-1.13, 8.15, 8.48], [0.07, 5.9, 8.64], [-2.49, 5.93, 8.61], [-3.73, 8.09, 8.6], [0.22, 7.36, 10.66], [1.38, 5.11, 10.68], [-1.24, 5.25, 10.69], [-2.13, 7.58, 10.47], [3.8, 6.58, 0.32], [5.07, 4.41, 0.31], [7.59, 4.4, 0.27], [6.31, 6.59, 0.32], [5.07, 5.88, 2.38], [3.82, 8.07, 2.37], [1.28, 8.06, 2.36], [2.54, 5.86, 2.37], [3.83, 5.16, 4.44], [2.56, 7.34, 4.42], [5.09, 7.35, 4.44], [6.35, 5.17, 4.43], [5.1, 4.46, 6.51], [3.84, 6.64, 6.52], [6.35, 6.64, 6.51], [7.65, 4.46, 6.45], [3.86, 8.14, 8.55], [5.1, 5.94, 8.64], [2.6, 5.9, 8.58], [1.34, 8.1, 8.53], [5.1, 7.51, 10.66], [6.4, 5.35, 10.7], [3.84, 5.12, 10.69], [2.65, 7.41, 10.5], [3.41, 2.07, 10.68]]}, "notes_on_the_results": {"doubts": ["For Ru on a site, at the interface: in its lowest form the two sides have sheared by 0.5 Å, which one defect couldn't do to a wide interface, so its energy depends on the cell's coverage.", "For Ru in place of Cu, with one Cu vacancy, at the interface: in this narrow cell it can travel through its periodic image, by a closed row of displaced atoms or by leaving a part of itself behind, which is no lone defect's route. Such forms, and the hops whose proposed paths do so, were set aside. "]}, "run_times": ["search for forms and paths on the learned potential PET-MAD, 16 runs (107 to 147 atoms): 2 to 2,925 s each on 8 vCPUs (AMD EPYC, Intel Xeon).", "search for forms and paths on the learned potential PET-MAD, 3 runs (146 to 148 atoms): 373 to 6,394 s each on 16 vCPUs (AMD EPYC, Intel Xeon).", "force constants on the learned potential PET-MAD, from which DFT's optimiser starts, 28 runs (146 to 147 atoms): 40 to 145 s each on 8 vCPUs (AMD EPYC, Intel Xeon).", "r²SCAN relaxations of forms, paths and saddles in the DFT code, 11 runs (107 to 147 atoms): 246 to 4,271 s each on 16 vCPUs (AMD EPYC, AMD EPYC 9755, Intel Xeon 6975P-C, Intel Xeon Platinum 8259CL, Intel Xeon Platinum 8488C).", "r²SCAN relaxations of forms, paths and saddles in the DFT code, 26 runs (146 to 147 atoms): 16 to 121 s each on one H100.", "r²SCAN single point, with a search for lower electronic states, in the DFT code, 15 runs (107 to 147 atoms): 32 to 56 s each on one H100.", "PBEsol stresses of the perfect crystal, for its lattice, in the DFT code (1 atoms): 4 s on 16 vCPUs (AMD EPYC).", "PBEsol single point, with a search for lower electronic states, in the DFT code, 10 runs (107 to 147 atoms): 23 to 41 s each on one H100.", "RPBE stresses of the perfect crystal, for its lattice, in the DFT code (1 atoms): 5 s on 16 vCPUs (AMD EPYC).", "RPBE single point, with a search for lower electronic states, in the DFT code, 10 runs (107 to 147 atoms): 26 to 60 s each on one H100."]}